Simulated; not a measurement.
{"formula": "NaLaGa4S8", "space_group": "Fddd", "property": "point defect", "of": {"defect": "F on S's site", "site": ["S", "32h", 0.0034, 0.3438, 0.4974]}, "method": {"name": "HSE06 supercell at one k-point, with the atoms held where r²SCAN left them after a search in PBEsol, and corrected for its size", "program": "VASP 6.6.1, with our DFT code for the band gap and the permittivities, and pydefect 0.10.1 for the correction"}, "notes": ["Only the nearest neighbours are listed, so longer bonds may be left out.", "The remaining notes are on the crystal's structure and ground state.", "The gap in r²SCAN is typically 20 to 30% too narrow, by our tests."], "caution": "Some of these results are doubtful; see the notes after them.", "structure": {"origin_choice": 2, "cell": {"a": 12.205, "b": 20.365, "c": 20.518}, "sites": [["Na", "16g", 0.125, 0.125, 0.3719], ["La", "8a", 0.125, 0.125, 0.125], ["La", "8b", 0.125, 0.125, 0.625], ["Ga", "32h", 0.0855, 0.3047, 0.2501], ["Ga", "32h", 0.1244, 0.2612, 0.7522], ["S", "32h", 0.0034, 0.3438, 0.4974], ["S", "32h", 0.0022, 0.0016, 0.0838], ["S", "32h", 0.0042, 0.0019, 0.5834], ["S", "32h", 0.0149, 0.0802, 0.751]], "relaxed_in": "r²SCAN", "starting_structure": "a calculated one from the Materials Project"}, "values": {"host_band_gap_eV": 3.22, "stable_charges": null, "transition_levels": [{"charges": "+1/-1", "above_valence_band_eV": null, "below_conduction_band_eV": null}]}, "ground_state": {"method": "r²SCAN", "program": "our DFT code", "energy_above_hull_meV_per_atom": 0, "magnetic_order": "none"}, "notes_on_the_results": {"notes": ["Charges from +1 to −1 were calculated, in a supercell of 56 atoms whose images lie 11.9 Å apart. There, at one mean-value k-point, away from Γ, VASP relaxed 14 defect structures with PBEsol, and then, with r²SCAN, the best at each charge that the defect held. A relaxation stops, often at its first step in the second functional, once it is predicted to gain under 4 meV more in the first or 8 meV in the second, and that gain is counted. One that runs out of steps may have up to 50 meV left. The size correction (after Kumagai and Oba) uses a static permittivity of 9.1 to 11.0 by axis. Of three sites it is on the one that is lowest at a charge of +1, by 0.00 and 0.13 eV in PBEsol. Its other charges were started only there, and on another site its levels may differ. Of the four sites that S has, only three were calculated.", "VASP then ran HSE06 on four of the defect's structures and on the perfect cell, with the atoms held. Those are the states that were stable in r²SCAN or might become so, and the hybrid hasn't tested any other charge. The valence-band top is the perfect cell's highest level, moved by r²SCAN's step from its k-point to the true top, and the gap of 3.2 eV is HSE06's by our DFT code.", "As the Fermi level rises through the gap, the defect's charge seems to go from +1 to −1. (+1/−1) isn't settled: at a charge of 0, the study in r²SCAN, with self-interaction taken out, traps its electron, and the hybrid binds it less than that study does, and by under 0.6 eV if at all, on a structure from that study. Whatever that state's energy, the charges +1 and −1 cross 2.41 eV above the valence-band top and 0.81 eV below the conduction-band bottom, so the donor level is at least that deep. The charge of −1 may not be stable at all, since the state at a charge of 0 may lie lower.", "Counting from the valence-band top, the study from r²SCAN's energies, in the same gap, has (+1/0) at 2.30 eV; (0/−1) at 2.37 eV. That study's energy at a charge of 0 isn't plain r²SCAN's, whose self-interaction tends to spread a carrier. The trapped electron's energy is taken from its orbital, as calculated in the same structure without that carrier. Not all of that study's levels are settled.", "At a charge of +1, it has 1 Ga at 1.91 Å and 1 La at 2.52 Å, where S had 2 Ga at 2.25 to 2.30 Å, 1 La at 3.03 Å and 1 Na at 3.06 Å (of which 1 Na is now 3.93 Å away and 1 Ga is now 3.56 Å away), and lies 0.8 Å off the site, and one Ga atom has moved 1.0 Å away from the defect's site. At a charge of −1, it has 1 La at 2.19 Å and 1 Ga at 2.33 Å, where S had 2 Ga at 2.25 to 2.30 Å, 1 La at 3.03 Å and 1 Na at 3.06 Å (of which 1 Na is now 3.89 Å away and 1 Ga is now 2.72 Å away), and lies 1.1 Å off the site.", "With self-interaction taken out, the study in r²SCAN traps an electron 0.92 eV from the conduction-band bottom, at a charge of 0. Methods can differ by half an eV or more on such a carrier, even on one structure.", "Much of the conduction-band bottom lies on La, whose 4f levels r²SCAN misplaces, so the defect's levels are less sure than usual.", "These further numbers aren't settled. A state at a charge of 0 isn't counted, since a carrier is bound less than in r²SCAN with its self-interaction taken out. If it is counted, then by HSE06's own states, at +1, 0 and −1, the metastable (+1/0) lies 0.56 eV below the conduction-band bottom.", "HSE06 often makes so wide a gap too narrow, by a few tenths of an eV or, in the widest, by over 2 eV, so levels may lie further from one edge or both than is given, and one just inside the true gap may be missed."], "on_the_method": {"known_error": "Twenty donors' levels were 0.13 eV from measured ones on average, but the eight deeper than 0.1 eV were 0.3 off and the worst 1.2."}}, "run_times": {"this_property": ["Our DFT code, r²SCAN single point (56 atoms, 2×2×2 k-mesh): 27 s on 4 vCPUs (AMD EPYC).", "Our DFT code, HSE06 single point (56 atoms, 4 k-points): 2.7 min on 32 vCPUs (Intel Xeon).", "Our DFT code, r²SCAN single point with band energies (56 atoms, 3×3×3 k-mesh, bands at 4 k-points): 14 s on 16 vCPUs (AMD EPYC).", "Our DFT code, r²SCAN DFPT Γ-point phonons, permittivity and Born charges with their ground state (56 atoms, 16 k-points, further k-points of its own for the field's response): 8.1 min on 16 vCPUs (AMD EPYC).", "pydefect, finite-size charge corrections, 21 runs: 1 to 3 s each on 4 vCPUs (AMD EPYC), summing to 45 s.", "Its runs, timed or not, include those on the perfect crystal, and the semilocal search for the defect's structures."]}}